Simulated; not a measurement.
{"formula": "AgTcF5", "space_group": "C2/c", "property": "effective masses", "method": {"name": "r²SCAN without spin–orbit coupling or phonons, as the bare bands' conductivity masses, averaged over each edge's carriers at 300 K", "program": "The DFT code and BoltzTraP2 26.3.1", "known_error": "We have no test on magnets or on bands as narrow as its holes', whose masses depend strongly on the functional, and whose real carriers often hop as small polarons."}, "notes": ["A carrier's mass is the harmonic mean over directions.", "The distance to the next band is the least at one k-point, among the states within 0.1 eV of the edge.", "The moments are held in their order, which a real crystal may have lost at 300 K. Another order, even of nearly the same energy, can halve or double a heavy mass.", "Coordinates of k are in the reciprocal axes of the conventional cell.", "The remaining notes are on the crystal's structure and ground state.", "r²SCAN can choose the wrong magnetic order, or give one to a crystal that really has none."], "caution": "Some of these results are doubtful; see the notes after them.", "values": {"electron_mass_mₑ": 1.5, "electron_masses_by_direction_mₑ": {"along c": 0.52, "normal to the bc plane": 24, "along b": 41}, "electron_density_of_states_mass_mₑ": 5.4, "effective_density_of_conduction_states_at_300_K_per_cm3": 3.1e+20, "conduction_bottom_at": "Γ", "distance_to_the_next_conduction_band_of_its_spin_eV": 0.33, "hole_mass_mₑ": 5.9, "hole_masses_by_direction_mₑ": {"at 4° from the normal to the bc plane": 2.7, "along b": 9.5, "at 4° from c": 26}, "hole_density_of_states_mass_mₑ": 8.7, "effective_density_of_valence_states_at_300_K_per_cm3": 6.4e+20, "valence_top_at": "zone-boundary point k = (0, 0, 0.5)", "distance_to_the_next_valence_band_of_its_spin_eV": 0.11}, "structure": {"cell": {"a": 8.914, "b": 6.752, "c": 7.844, "beta": 112.26}, "sites": [["Ag", "4e", 0, 0.4822, 0.25], ["Tc", "4a", 0, 0, 0], ["F", "4e", 0, 0.0504, 0.25], ["F", "8f", 0.0572, 0.275, 0.9973], ["F", "8f", 0.2233, 0.0756, 0.6105]], "relaxed_in": "r²SCAN", "starting_structure": "a calculated one from the Alexandria database"}, "ground_state": {"method": "r²SCAN", "program": "dft", "energy_above_hull_meV_per_atom": 11, "magnetic_order": "antiferromagnetic"}, "notes_on_the_results": {"notes": ["The gap of these bands, 1.72 eV, is well under HSE06's, 3.18, so their edges may be other states than the real ones, or have other shapes.", "The remaining notes are on the crystal's structure and ground state.", "Another structure of this formula, one built by analogy with a form of AgCoF₅, in space group C2/c too but with its atoms arranged differently, lies 6 meV per atom below the crystal.", "Without a U, the gap in r²SCAN of a compound with moments on an open d shell can be several times too narrow."]}, "run_times": {"this_property": ["r²SCAN single point with band energies, 5 runs (14 atoms, 192 k-points, spin-polarised): from 14 s (bands at 121 k-points) to 1.8 min (bands at 305 k-points) on 16 vCPUs, summing to 4.7 min.", "BoltzTraP2, band interpolation and Boltzmann transport (14 atoms, 12 bands, 652 irreducible k-points): 15 s on 4 vCPUs (AMD EPYC).", "Together these used 75 vCPU-minutes."]}}